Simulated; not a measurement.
{"step": "Rh(CO)2* → Rh(CO)* + CO*", "covered_by": "Al*, 12 in the cell, or 11.9 a nm²", "face": "RhAl(110)", "about": "Part of a network of reactions for the thermal atomic layer deposition of RhAl on itself. The slab was cut from the crystal at rev-vdW-DF2's lattice (a = 2.990 Å), and is 6.4 Å thick, with its lowest 50% of atoms held and Al and Rh outermost. In rev-vdW-DF2 it had the lowest surface energy of 8 endings of 5 low-index faces that aren't polar, each in its smallest cell, at chemical potentials midway between those of the film's equilibria with its two neighbouring solids. In rev-vdW-DF2's tests of this slab with Cl, CO and an adatom, a finer k-mesh than the energies' moved an energy of adsorption by up to 0.04 eV (2.3%), a wider cell (where the site was the same) by 0.009 eV (0.5%), and more held layers by 0.06 eV (3.7%), where the percentages are of those energies' mean size.", "method": "Plane-wave PAW DFT in our DFT code. rev-vdW-DF2 made the structures and vibrations, from starts that learned potentials proposed, and r²SCAN+rVV10, optB88-vdW and RPBE are single points on those structures. optB88-vdW is close kin to rev-vdW-DF2, so their agreement shows little. RPBE has no dispersion, so it binds large fragments too weakly, to the slab and to each other. A star marks what is adsorbed. Energies are electronic, with no zero-point energy unless they say so. PET-MAD ran with D3 dispersion. The slab is Al32Rh32, with its lowest 32 atoms held, in a cell of 1.01 nm² by 25 Å, with a dipole correction. Its k-mesh is 2×2 shifted for structures and 3×3 for energies, which are extrapolated from a Gaussian smearing of 0.2 eV. Each energy had a search for lower electronic states. rev-vdW-DF2's also tested for a magnet, and the other methods have spin only where it found one. In a bond or a structure the slab's atoms are marked (s) and the layer's (l), and z is from the slab's highest atom under the layer alone. Atoms count as bonded within 1.22 times the sum of their covalent radii plus 0.1 Å, and hollows of different stacking aren't told apart. Wavenumbers are with the slab held still, so by the reduced mass the stretch of a bond to one of its atoms is too low, by up to about half where that atom is much the lighter. The layer is held still too, so the stretch of a heavy atom's bond to one of its light atoms can be several times too low. The layer serves as the surface. Its atoms stay near their places in the lowest arrangement found in which all touch the slab, and none of the slab's moves by over about 1.8 Å. Each energy is taken against that layer alone. Whatever the equation names is added to the whole layer. Whether such a layer would form, or last at a process's temperature, isn't tested here. Each reactant and product is at its lowest found, in a cell of its own with the whole layer.", "the_layer_alone_in_rev-vdW-DF2": {"copies_by_their_bonds": {"Al to 2 Al and 2 Rh": 8, "Al to 2 Al": 4}, "contacts_of_bonding_length_between_copies": {"Al–Al": 20}}, "search": "The learned potential PET-MAD began 18 scans and 40 guesses with the bonds half made, and refined the lowest. DFT tried 1 of its lowest paths, and a lower one may exist. Moves between sites are taken to be faster than the step.", "known_errors": ["Against 15 barriers of small molecules on Ru, Rh, Ir and NiAl, derived from measurements (three are those of functionals that match molecular beams, one of them RPBE), the mean absolute error was 0.41 eV (46% of the mean size) in rev-vdW-DF2, 0.50 (55%) in r²SCAN+rVV10, 0.35 (39%) in optB88-vdW and 0.16 (18%) in RPBE. On average rev-vdW-DF2 put the 7 from the gas 0.56 eV (77%) too low, the 5 splittings on the surface 0.29 eV (31%) too low and the 3 recombinations 0.28 eV (22%) too high. In rev-vdW-DF2, 29 differences between them of over 0.2 eV (0.87 on average) were 58% off, and 86% had the right sign. So rev-vdW-DF2 missed our pass mark (0.2 eV and 25%, with differences under 50% off and 85% right in sign). RPBE met it. Trends between faces are barely tested. No measured case had a halogen, a precursor or a large ligand, or was on Mo or a silicide.", "In all 26 whole reactions that were checked against tabulated enthalpies (of metal halides, carbonyls and RuO₄), all four methods put the way from the gaseous precursor to the film too far uphill, by a mean 1.6 to 1.9 eV a molecule (47% to 57% of the mean size). Their spread doesn't show this error, and how it's shared among the steps is unknown.", "That check is of clean faces. Among spectators only two values were checked, water's binding among O on Ru and CO's barrier to burning among O on Rh (with 0.44 of a layer, against the measured 0.5), and the mean absolute error was 0.18 eV (20% of the mean size) in rev-vdW-DF2, 0.33 (37%) in r²SCAN+rVV10, 0.18 (21%) in optB88-vdW and 0.27 (30%) in RPBE. These are too few for a pass.", "A lower arrangement may exist. A fragment that is no step's reactant has seldom had such a start.", "Of 161 random states and tops on covered faces, a search twice as long from another seed found one lower by over 0.1 eV for 29 (18%), by 1.12 eV at most, and only a higher one for 25. It found one for 1 of the 2 that had none.", "In 14 random cases with no spin in the narrower cells, VASP's r²SCAN+rVV10 gave the saddles' heights over their two ends within 0.008 eV of this program's on average (1.0% of their mean size), and 0.04 eV at worst."], "outcome": "The top is a saddle that was converged on DFT's forces, with a negative curvature along its mode. DFT relaxations from its two sides gave the structures before and after it. Those could stop at 0.05 eV/Å, so either may be a shelf and no true minimum.", "top_above_the_reactants_eV": {"covered": {"rev-vdW-DF2": 0.61, "r²SCAN+rVV10": 0.52, "optB88-vdW": 0.72, "RPBE": 1.01, "range": "0.49 eV, 69% of their mean size (0.20 eV without RPBE)"}, "clean": {"rev-vdW-DF2": 0.65, "r²SCAN+rVV10": 0.61, "optB88-vdW": 0.63, "RPBE": 0.62}}, "top_above_the_products_eV": {"covered": {"rev-vdW-DF2": 1.08, "r²SCAN+rVV10": 1.21, "optB88-vdW": 1.06, "RPBE": 0.86, "range": "0.35 eV, 33% of their mean size (0.15 eV without RPBE)"}, "clean": {"rev-vdW-DF2": 0.29, "r²SCAN+rVV10": 0.27, "optB88-vdW": 0.32, "RPBE": 0.46}}, "reaction_energy_eV": {"covered": {"rev-vdW-DF2": -0.47, "r²SCAN+rVV10": -0.69, "optB88-vdW": -0.33, "RPBE": 0.14, "range": "0.83 eV, 204% of their mean size (0.36 eV without RPBE)", "signs": "differ, but only by RPBE's"}, "clean": {"rev-vdW-DF2": 0.37, "r²SCAN+rVV10": 0.34, "optB88-vdW": 0.32, "RPBE": 0.16}}, "rise_of_the_top_from_the_clean_face_eV": {"rev-vdW-DF2": -0.25, "r²SCAN+rVV10": -0.16, "optB88-vdW": -0.24, "RPBE": -0.18, "range": "0.09 eV, 43% of their mean size (0.09 eV without RPBE)", "signs": "agree"}, "rates": {"about": "By transition-state theory, at kT/h over the highest in free energy of the top and the two sides, with no tunnelling, diffusion or count of equivalent paths. Where two fragments meet, a constant is per site, and is to be multiplied by both coverages. The adsorbate's atoms vibrate harmonically on a rigid slab, with imaginary modes and those under 50 cm⁻¹ raised to that, which understates the entropy of what is loosely bound. They leave out the layer's own vibrations and the entropy of its arrangements.", "°C": [200, 300, 400], "forward": {"rev-vdW-DF2_zero_point_change_to_the_top_eV": -0.06, "rev-vdW-DF2_prefactor_over_the_top_at_300_°C_per_s": "1.6e+12", "log10_rate_constant_per_s": {"rev-vdW-DF2": [6.3, 7.3, 8.1], "r²SCAN+rVV10": [7.3, 8.2, 8.8], "optB88-vdW": [5.1, 6.3, 7.2], "RPBE": [2.1, 3.9, 5.1], "range": [5.2, 4.3, 3.7], "range_without_RPBE": [2.2, 1.9, 1.6]}}, "backward": {"rev-vdW-DF2_zero_point_change_to_the_top_eV": -0.02, "rev-vdW-DF2_prefactor_over_the_top_at_300_°C_per_s": "1.3e+13", "log10_rate_constant_per_s": {"rev-vdW-DF2": [1.7, 3.8, 5.2], "r²SCAN+rVV10": [0.3, 2.6, 4.2], "optB88-vdW": [2.0, 4.0, 5.4], "RPBE": [4.1, 5.7, 6.9], "range": [3.8, 3.1, 2.7], "range_without_RPBE": [1.7, 1.4, 1.2]}}}, "in_rev-vdW-DF2": {"apart": {"Rh(CO)2*": "Rh to 4 Al", "Rh(CO)*": "Rh to 8 Al", "CO*": "C to 3 Al and 1 Rh; O to 2 Al"}, "along_the_path": {"before": {"eV_against_the_top_on_the_structures_mesh": -0.04, "parting_Rh1–C2_Å": 2.1, "bonded": "Rh to 7 Al; C to 1 Al (×2)"}, "top": {"eV_against_the_top_on_the_structures_mesh": 0.0, "parting_Rh1–C2_Å": 2.49, "bonded": "Rh to 7 Al and 2 Rh; C to 1 Al (×2)"}, "after": {"eV_against_the_top_on_the_structures_mesh": -0.82, "parting_Rh1–C2_Å": 3.99, "bonded": "Rh to 8 Al and 1 Rh; C to 4 Al"}}, "at_the_top": {"bonds_to_the_slab_Å": {"Rh1–Al(l)": [2.52, 2.55, 2.72, 2.76, 2.8], "Rh1–Al(s)": [2.59, 2.78], "Rh1–Rh(s)": [3.09, 3.12], "C2–Al(l)": [1.99], "C4–Al(l)": [2.09]}, "own_bonds_Å": {"Rh1–C2": 2.49, "C2–O3": 1.17, "Rh1–C4": 2.08, "C4–O5": 1.18}, "bader_charge_e": -2.9, "bader_charges_e": {"Rh1": -1.53, "C2": 0.4, "O3": -1.07, "C4": 0.37, "O5": -1.06}, "work_function_eV": {"the_layer_alone": 4.58, "with_it": 4.92}, "wavenumbers_cm-1": "93i 55 81 96 102 123 177 251 289 307 321 340 368 1770 1849", "structure_Å": "Rh1 0.00 0.00 2.20; C2 0.88 -1.75 3.73; O3 0.95 -1.57 4.88; C4 -1.49 0.17 3.65; O5 -1.46 0.33 4.81; Al(s) 0.76 1.02 -0.07; Al(s) -0.98 -1.44 0.02; Rh(s) -1.87 0.99 -0.05; Rh(s) 1.61 -1.46 -0.04; Al(l) 1.58 2.16 2.68; Al(l) 2.53 -0.26 1.98; Al(l) -2.74 -0.22 2.02; Al(l) -1.00 2.30 1.92; Al(l) 0.76 -2.69 1.98"}}, "notes_on_the_results": {"doubts": ["CO* moves an atom of the slab or the layer by 1.3 Å, so it doesn't simply lie on the face as that was cut."]}, "run_times": ["a search for a fragment's layers with the learned potential PET-MAD (84 atoms): 952 s on 16 vCPUs (AMD EPYC).", "anneals by molecular dynamics, and relaxations with a learned potential, and not DFT (76 atoms): 121 s on one shared H100.", "relaxations with a learned potential, and not DFT (76 atoms): 1 s on one shared H100.", "rev-vdW-DF2 relaxation of a slab in our DFT code, 5 runs (76 atoms): 28 to 59 s each on 16 vCPUs (AMD EPYC).", "rev-vdW-DF2 single point on a slab in our DFT code, with a search for lower electronic states, 4 runs (76 to 81 atoms): 47 to 539 s each on 16 vCPUs (AMD EPYC, Intel Xeon).", "a search for a fragment's poses with the learned potential PET-MAD (81 atoms): 869 s on 16 vCPUs (AMD EPYC).", "a search for a step's saddles with the learned potential PET-MAD (81 atoms): 1,343 s on 16 vCPUs (AMD EPYC).", "rev-vdW-DF2 search for a saddle and its ends in our DFT code, with the learned potential PET-MAD choosing the steps (81 atoms): 761 s on 16 vCPUs (Intel Xeon).", "r²SCAN+rVV10 single point on a slab in our DFT code, with a search for lower electronic states, 2 runs (76 to 81 atoms): 81 to 108 s each on 16 vCPUs (AMD EPYC).", "optB88-vdW single point on a slab in our DFT code, with a search for lower electronic states, 2 runs (76 to 81 atoms): 57 to 60 s each on 16 vCPUs (AMD EPYC).", "RPBE single point on a slab in our DFT code, with a search for lower electronic states, 2 runs (76 to 81 atoms): 22 to 46 s each on 16 vCPUs (AMD EPYC, Intel Xeon).", "rev-vdW-DF2 force constants of an adsorbate by finite differences in our DFT code (81 atoms): 703 s on 16 vCPUs (Intel Xeon)."]}